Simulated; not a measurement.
{"formula": "BiTaO4", "space_group": "P-1", "property": "quasiparticle band gap", "method": {"name": "G₀W₀ from r²SCAN, without phonons or spin–orbit coupling, but for the values that name the coupling", "program": "dft", "known_error": "In our tests on 47 oxides of early transition metals, G₀W₀ from r²SCAN was nearly always too wide: by 0.3 eV on average against ten band gaps, and by 1.2 against 37 edges of absorption. With Ti, V or Cr that is probably partly because our basis is incomplete."}, "notes": ["For the gap with spin–orbit coupling, each band edge is moved as the coupling moves it in r²SCAN.", "Excitons absorb light below this gap: by some tens of meV in a covalent semiconductor, by up to several tenths of an eV in an oxide, and by 1 to 4 eV where molecular ions or separate groups, such as NO₂⁻ or VO₄³⁻, hold them.", "The DFT code gives the quasiparticle levels, and our own scripts extrapolate them in plane waves and k-points and interpolate them onto a denser mesh of k-points.", "Coordinates of k are in the reciprocal axes of the conventional cell.", "The remaining notes are on the crystal's structure and ground state.", "A real form can lie above another if it is made at high pressure or temperature. DFT can also misrank two forms, as r²SCAN puts rutile above anatase, and hcp Co above bcc."], "caution": "The crystal's structure or ground state is in some doubt; see the notes after the results.", "structure": {"cell": {"a": 5.59, "b": 7.694, "c": 7.805, "alpha": 102.68, "beta": 90.16, "gamma": 93.5}, "sites": [["Bi", "2i", 0.2136, 0.1664, 0.384], ["Bi", "2i", 0.2678, 0.1187, 0.8789], ["Ta", "2i", 0.2585, 0.675, 0.3097], ["Ta", "2i", 0.2752, 0.6568, 0.8083], ["O", "2i", 0.0449, 0.8479, 0.8551], ["O", "2i", 0.0629, 0.8928, 0.3271], ["O", "2i", 0.0575, 0.4556, 0.781], ["O", "2i", 0.2075, 0.6705, 0.5493], ["O", "2i", 0.3408, 0.6838, 0.0531], ["O", "2i", 0.4253, 0.4522, 0.2705], ["O", "2i", 0.4559, 0.1662, 0.6359], ["O", "2i", 0.4893, 0.1058, 0.1783]], "relaxed_in": "r²SCAN", "starting_structure": "a calculated one from the Materials Project"}, "values": {"band_gap_eV": 4.5, "gap_type": "direct, or nearly so", "valence_top_at": "zone-boundary point k = (0, 0.5, 0)", "conduction_bottom_at": "zone-boundary point k = (0, 0.5, 0)", "least_direct_gap_eV": 4.5, "numerical_error_eV": 0.08, "quasiparticle_weight_at_valence_top": 0.77, "quasiparticle_weight_at_conduction_bottom": 0.81, "gap_between_the_same_states_in_r²SCAN_eV": 3.39, "gap_between_the_same_states_with_bare_exchange_eV": 12.1, "band_gap_with_spin_orbit_eV": 4.16, "gap_type_with_spin_orbit": "direct", "least_direct_gap_with_spin_orbit_eV": 4.16}, "measured": ["Measured: band gap 3.06 eV (powder, UV-vis diffuse reflectance).", "Measured: band gap 2.77 eV (powder, UV-visible diffuse reflectance)."], "ground_state": {"method": "r²SCAN", "program": "dft", "energy_above_hull_meV_per_atom": 9, "band_gap_eV": 3.39, "band_gap_with_spin_orbit_eV": 3.05, "magnetic_order": "none"}, "notes_on_the_results": {"notes": ["Other k-points, in another valley or along a flat band, lie so near an edge in energy that whether the gap is direct is too close to tell. Taken at face value, the valence band is 0.03 eV lower at a point near k = (0, 0.2, 0) than at the zone-boundary point k = (0, 0.5, 0), and the conduction band is 0.05 eV higher at the zone-boundary point k = (0.5, −0.5, 0) than at the zone-boundary point k = (0, 0.5, 0).", "On 16 k-points, with the screening and the empty bands cut off at 100 eV, G₀W₀'s gap is an unconverged 4.18 eV. Extrapolating the mesh, from 8 and 16 points, changes that by 0.00 eV. Extrapolating the basis, by runs with harder PAW files and cutoffs of up to 260 eV on a coarser mesh, and by a remainder that is fitted to higher cutoffs in small cells, changes it by +0.32 eV. The numerical error is about ±0.08 eV, mostly from the basis.", "The remaining notes are on the crystal's structure and ground state.", "The crystal lies 9 meV per atom above another structure of this formula, a measured one (COD 1532721) in space group Pnna."]}, "run_times": {"this_property": ["G₀W₀@r²SCAN quasiparticle energies with their ground state, 3 runs (24 atoms): from 21 s (8 k-points, 846 bands, 100 eV screening cutoff) to 76 s (2 k-points, 3,259 bands, 260 eV screening cutoff) on 16 vCPUs, summing to 2.5 min.", "G₀W₀@r²SCAN quasiparticle energies with their ground state, 3 runs (24 atoms, 2 k-points): from 17 s (846 bands, 100 eV screening cutoff) to 90 s (1,721 bands, 165 eV screening cutoff) on 4 vCPUs (AMD EPYC), summing to 2.5 min.", "r²SCAN single point with band energies (24 atoms, 36 k-points, bands at 5 k-points): 8 s on 16 vCPUs (AMD EPYC).", "r²SCAN single point with band energies (24 atoms, 36 k-points, bands at 1 k-point): 15 s on 4 vCPUs (AMD EPYC).", "r²SCAN+SOC single point with band energies (24 atoms, 36 k-points, with a search for the band edges over many further k-points): 30 s on 16 vCPUs (AMD EPYC).", "Together these used 60 vCPU-minutes."]}}